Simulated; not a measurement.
{"material": "amorphous SiO₂/largely crystalline HfO₂ with an oxide layer of 50% Li and 50% Mg", "family": "dipole layers between amorphous silica and largely crystalline hafnia", "design": {"dopant": "Li", "codopant": "Mg", "share": 50}, "added_cations_1e14_per_cm2": {"Li": 3.63, "Mg": 3.63}, "method": "Learned potentials made this structure. NEP89 quenched the two films, and PET-MAD relaxed them, and then, with every mass set to 25 u, melted the middle of the stack at 5000 K, held it at 3200 K for 4.5 ps, cooled it to 1400 K in 9 ps and then to 100 K, and relaxed it. r²SCAN at 500 eV (PAW, Γ point, dipole correction) then relaxed it for up to 12 steps, towards 0.12 eV/Å. Atoms tagged 0 stayed where the potentials put them, and those tagged 2 moved as one body. The undoped stacks' and crystalline oxides' values were calculated beforehand in the DFT code, with the same PAW files. A threshold shift is the vacuum step of a blank, which is the same stack with a layer of HfO₂, less this stack's.", "check_against_measurements": "This method missed its check: for six elements, differences between mean shifts were 0.32 V off, where 0.25 was allowed and predicting no change gives 0.44. That supports a large change's direction, and not its size. The other quantities are unchecked. No measured shift was compared for Li.", "limits": "There is no silicon channel, gate metal or fixed charge, and the layer was put at the interface by hand. The potentials have no explicit long-range electrostatics. PET-MAD's energies favour large dipoles more than r²SCAN's do, so it probably exaggerates differences between layers. The slab's free faces can set its gap. The melt's height is fixed by an assumed volume for each oxide, which the added thickness mostly repeats.", "note": "This is one small glass. Its step scatters from glass to glass by 0.6 to 1.2 V, depending on the layer, so only the mean of many is a prediction. A state's shares are as the DFT code divides it among the atoms, and another division would give other shares.", "zero_of_the_shifts": "The blank only adds HfO₂ to HfO₂, which should shift nothing, yet its vacuum step lies 0.26 ± 0.05 V from that of the stack with no layer, for an unknown cause. So the zero of these shifts is unsure by about that much, and those from the blank were mostly more negative than the measured ones.", "threshold_shift_of_all_cells_V": {"mean": -0.678, "standard_error": 0.085, "cells": 128, "mean_from_the_stack_with_no_layer": -0.414}, "r2SCAN": {"vacuum_step_hafnia_less_silica_eV": -0.326, "slab_gap_eV": 3.473, "highest_filled_state_shares": {"O": 0.93, "Si": 0.03, "Hf": 0.02, "Li": 0.02, "Mg": 0.01}, "lowest_empty_state_shares": {"O": 0.48, "Si": 0.04, "Hf": 0.13, "Li": 0.07, "Mg": 0.28}, "threshold_shift_V": -0.558, "largest_force_left_eV_per_angstrom": 1.278, "dopants": {"Li": {"effective_coordination_number": 3.3, "oxygen_bond_angstrom": 1.935, "share_of_its_oxygens_on_Si": 0.57, "share_of_its_oxygens_on_Hf": 0.64}, "Mg": {"effective_coordination_number": 3.93, "oxygen_bond_angstrom": 2.009, "share_of_its_oxygens_on_Si": 0.44, "share_of_its_oxygens_on_Hf": 0.69}}, "Si_O_Si_bridges": 44, "oxygens_on_one_Si": 8, "O_O_bonds": 0}, "structure_from_the_learned_potentials": {"cell_angstrom": [10.5, 10.5, 28.0], "elements": "O Si O O O O Si O O O Si O O Si O O Si Si Si O O Si O O O Si Si O Si O O O Si O O Si Si O O Si O Si O Si O O O O Si Si O O Si O O Si O O Si O O O O O O O Si O O O Si O O O Hf O O O O O Hf O O Hf O O Hf O O O Hf O O O Hf O O O Hf O Hf O O O O O O O O O O O Hf O O Hf Hf Hf O O Hf O O Hf Hf Hf Hf Hf Hf Hf O O O Hf Hf Hf O O O O O O Hf O Li Li O O O O Li Li O Mg Mg Mg Mg O", "tags": "01001000101100110111010010110011010010011000100000010010000101110110111111221222111211221221211221211122211212222211212222212122211111112111121211111111111111", "positions_angstrom": [[7.891, 5.193, 6.509], [9.264, 2.144, 10.754], [6.822, 0.282, 8.238], [1.609, 0.13, 8.189], [2.167, 1.175, 10.27], [0.536, 1.276, 6.067], [8.693, 3.921, 7.173], [8.406, 7.182, 8.21], [3.194, 9.836, 12.056], [0.491, 7.145, 8.102], [8.68, 4.85, 10.202], [7.84, 1.8, 10.062], [2.058, 3.404, 5.559], [9.74, 7.282, 9.149], [9.697, 6.099, 10.275], [7.128, 9.121, 10.132], [4.563, 2.6, 8.447], [2.548, 8.374, 11.731], [3.908, 6.005, 13.292], [7.134, 5.113, 10.531], [5.439, 8.671, 7.942], [10.322, 9.079, 13.29], [3.94, 5.146, 5.42], [1.858, 6.798, 5.829], [2.799, 5.373, 10.133], [4.308, 0.776, 6.119], [6.099, 6.214, 11.126], [0.979, 8.521, 12.263], [6.03, 9.64, 9.092], [7.02, 7.79, 6.036], [0.891, 2.564, 14.385], [5.733, 10.342, 12.897], [7.302, 1.797, 8.505], [9.552, 8.533, 10.135], [4.41, 7.724, 5.674], [0.564, 7.515, 6.506], [8.224, 8.521, 11.092], [9.622, 7.086, 5.878], [4.414, 2.258, 5.37], [3.034, 2.325, 11.046], [9.528, 1.477, 12.168], [1.221, 1.483, 8.991], [6.127, 2.892, 8.545], [3.434, 6.524, 6.156], [5.217, 5.629, 12.332], [3.928, 3.719, 7.493], [5.436, 10.142, 5.761], [4.317, 1.161, 7.71], [8.194, 6.815, 6.63], [3.628, 3.622, 5.904], [8.135, 2.38, 7.221], [3.422, 7.453, 12.726], [0.884, 2.815, 6.488], [3.536, 6.479, 7.766], [10.242, 1.684, 9.563], [1.424, 10.497, 6.567], [8.848, 4.271, 8.734], [2.868, 0.084, 5.831], [5.616, 8.594, 6.325], [9.305, 3.735, 11.199], [0.703, 9.109, 6.248], [7.326, 7.282, 11.787], [1.856, 2.984, 11.873], [4.998, 10.311, 10.191], [10.112, 3.799, 6.4], [3.97, 2.905, 9.891], [3.501, 6.583, 9.455], [1.507, 2.741, 8.004], [5.131, 6.801, 9.975], [9.732, 8.039, 14.36], [4.589, 0.104, 11.748], [2.766, 7.965, 10.166], [3.418, 3.461, 15.62], [5.385, 0.907, 16.164], [10.202, 0.531, 21.101], [8.455, 9.915, 20.814], [8.692, 2.802, 15.177], [6.703, 9.593, 22.625], [8.454, 7.191, 20.622], [8.45, 1.942, 20.614], [5.388, 9.844, 14.883], [4.346, 5.879, 14.792], [6.602, 8.39, 15.0], [4.952, 8.446, 22.203], [10.285, 6.052, 18.971], [3.128, 3.068, 18.408], [1.451, 8.447, 22.206], [1.451, 4.669, 20.816], [5.491, 3.381, 17.368], [4.952, 9.916, 20.811], [8.451, 3.193, 22.2], [7.472, 5.567, 14.474], [8.452, 4.666, 20.814], [6.714, 6.038, 19.063], [8.424, 6.999, 18.539], [3.203, 1.9, 22.57], [3.206, 7.152, 22.579], [8.89, 6.543, 16.666], [6.702, 5.78, 21.105], [3.241, 0.552, 18.712], [8.453, 10.333, 18.339], [6.635, 0.762, 18.919], [4.95, 4.668, 20.815], [6.699, 7.152, 22.573], [6.701, 1.901, 22.568], [3.22, 5.79, 18.986], [1.392, 0.705, 16.797], [4.948, 7.193, 20.619], [3.332, 8.297, 18.413], [4.95, 1.942, 20.614], [10.198, 1.899, 22.573], [1.451, 9.917, 20.813], [3.201, 0.531, 21.099], [1.448, 7.195, 20.624], [3.643, 9.28, 15.479], [8.812, 4.823, 15.576], [8.453, 8.445, 22.205], [1.764, 4.361, 14.87], [3.2, 9.593, 22.626], [1.448, 1.944, 20.616], [4.95, 3.193, 22.2], [10.204, 9.592, 22.629], [10.199, 7.15, 22.582], [1.566, 6.786, 18.318], [10.201, 5.783, 21.108], [10.212, 1.573, 15.733], [1.45, 3.195, 22.202], [6.704, 0.53, 21.098], [3.2, 5.783, 21.107], [4.932, 1.79, 18.43], [10.359, 5.0, 14.458], [1.93, 5.459, 16.715], [8.985, 0.032, 16.44], [3.831, 4.719, 17.262], [5.241, 7.5, 18.592], [1.396, 1.957, 18.415], [6.701, 4.341, 22.628], [0.203, 2.947, 17.147], [8.81, 9.286, 12.411], [10.17, 0.764, 18.994], [6.921, 8.579, 18.299], [10.201, 4.34, 22.63], [2.616, 9.617, 17.098], [3.2, 4.341, 22.63], [7.949, 0.496, 12.684], [1.804, 4.813, 11.47], [0.258, 10.471, 13.976], [4.146, 1.643, 12.041], [5.07, 6.295, 17.116], [9.494, 8.669, 18.322], [5.893, 6.53, 15.449], [9.705, 3.4, 13.343], [1.19, 8.243, 16.936], [5.183, 2.726, 15.555], [0.97, 1.434, 12.793], [9.826, 8.449, 16.287], [7.87, 7.392, 13.915], [2.537, 5.109, 13.198]]}, "structure_after_r2SCAN": {"cell_angstrom": [10.5, 10.5, 28.0], "elements": "O Si O O O O Si O O O Si O O Si O O Si Si Si O O Si O O O Si Si O Si O O O Si O O Si Si O O Si O Si O Si O O O O Si Si O O Si O O Si O O Si O O O O O O O Si O O O Si O O O Hf O O O O O Hf O O Hf O O Hf O O O Hf O O O Hf O O O Hf O Hf O O O O O O O O O O O Hf O O Hf Hf Hf O O Hf O O Hf Hf Hf Hf Hf Hf Hf O O O Hf Hf Hf O O O O O O Hf O Li Li O O O O Li Li O Mg Mg Mg Mg O", "tags": "01001000101100110111010010110011010010011000100000010010000101110110111111221222111211221221211221211122211212222211212222212122211111112111121211111111111111", "positions_angstrom": [[7.891, 5.193, 6.509], [9.354, 1.982, 10.649], [6.822, 0.282, 8.238], [1.609, 0.13, 8.189], [2.022, 1.368, 10.385], [0.536, 1.276, 6.067], [8.693, 3.921, 7.173], [8.406, 7.182, 8.21], [2.871, 9.83, 11.842], [0.491, 7.145, 8.102], [8.789, 4.742, 10.241], [7.856, 1.789, 10.061], [2.058, 3.404, 5.559], [9.74, 7.282, 9.149], [9.722, 6.074, 10.271], [7.086, 9.155, 10.185], [4.563, 2.6, 8.447], [2.541, 8.232, 11.553], [4.039, 6.082, 13.228], [7.234, 4.9, 10.592], [5.439, 8.671, 7.942], [10.358, 8.584, 13.108], [3.94, 5.146, 5.42], [1.858, 6.798, 5.829], [2.764, 5.315, 10.098], [4.308, 0.776, 6.119], [6.172, 6.037, 11.035], [0.985, 8.083, 12.02], [6.03, 9.64, 9.092], [7.02, 7.79, 6.036], [1.394, 1.781, 14.296], [5.397, 9.774, 12.88], [7.302, 1.797, 8.505], [9.509, 8.546, 10.09], [4.41, 7.724, 5.674], [0.564, 7.515, 6.506], [8.189, 8.473, 11.074], [9.622, 7.086, 5.878], [4.414, 2.258, 5.37], [3.132, 2.363, 11.134], [9.93, 1.231, 11.93], [1.221, 1.483, 8.991], [6.127, 2.892, 8.545], [3.434, 6.524, 6.156], [5.287, 5.536, 12.26], [3.928, 3.719, 7.493], [5.436, 10.142, 5.761], [4.317, 1.161, 7.71], [8.194, 6.815, 6.63], [3.628, 3.622, 5.904], [8.135, 2.38, 7.221], [3.626, 7.51, 12.492], [0.884, 2.815, 6.488], [3.536, 6.479, 7.766], [10.162, 1.55, 9.319], [1.424, 10.497, 6.567], [8.848, 4.271, 8.734], [2.868, 0.084, 5.831], [5.616, 8.594, 6.325], [9.524, 3.571, 11.107], [0.703, 9.109, 6.248], [7.365, 7.144, 11.631], [2.127, 3.002, 12.198], [4.89, 10.208, 10.135], [10.112, 3.799, 6.4], [3.994, 2.879, 9.907], [3.56, 6.468, 9.41], [1.507, 2.741, 8.004], [5.21, 6.581, 9.857], [9.908, 7.399, 14.076], [4.453, -0.112, 11.697], [2.877, 7.903, 10.002], [4.078, 2.918, 14.984], [5.495, -0.201, 15.948], [10.625, -0.637, 20.81], [8.877, 8.746, 20.523], [9.078, 1.904, 14.76], [7.125, 8.424, 22.334], [8.876, 6.023, 20.33], [8.872, 0.773, 20.323], [5.363, 8.784, 14.644], [4.571, 6.255, 14.697], [6.877, 7.603, 14.785], [5.374, 7.277, 21.912], [10.677, 4.981, 18.658], [3.527, 1.922, 18.027], [1.873, 7.279, 21.915], [1.873, 3.5, 20.525], [5.839, 2.196, 17.001], [5.374, 8.748, 20.52], [8.874, 2.024, 21.909], [7.852, 4.8, 13.913], [8.875, 3.498, 20.523], [7.127, 4.836, 18.764], [8.769, 5.895, 18.249], [3.625, 0.732, 22.279], [3.629, 5.983, 22.288], [9.197, 5.505, 16.32], [7.124, 4.612, 20.814], [3.603, -0.578, 18.504], [8.874, 9.371, 18.074], [7.026, -0.358, 18.616], [5.372, 3.499, 20.524], [7.121, 5.984, 22.282], [7.123, 0.732, 22.277], [3.655, 4.658, 18.679], [1.718, -0.243, 16.571], [5.37, 6.024, 20.328], [3.725, 7.136, 18.045], [5.372, 0.773, 20.323], [10.62, 0.731, 22.282], [1.874, 8.748, 20.522], [3.624, -0.637, 20.808], [1.871, 6.026, 20.333], [3.527, 8.562, 15.221], [9.097, 3.958, 15.054], [8.876, 7.276, 21.914], [2.216, 3.674, 14.425], [3.623, 8.425, 22.335], [1.87, 0.776, 20.325], [5.373, 2.024, 21.909], [10.626, 8.423, 22.338], [10.621, 5.981, 22.291], [1.966, 5.654, 18.005], [10.624, 4.614, 20.817], [10.636, 0.793, 15.605], [1.872, 2.026, 21.911], [7.126, -0.639, 20.807], [3.623, 4.614, 20.816], [5.312, 0.605, 18.081], [10.751, 4.219, 14.116], [2.356, 4.411, 16.368], [9.376, -0.772, 16.214], [4.239, 3.579, 16.973], [5.59, 6.253, 18.28], [1.757, 0.941, 18.217], [7.123, 3.172, 22.337], [0.484, 1.988, 17.133], [8.865, 9.07, 12.42], [10.634, -0.384, 18.74], [7.177, 7.372, 18.019], [10.623, 3.171, 22.339], [2.816, 8.584, 16.979], [3.622, 3.172, 22.339], [8.939, 0.513, 13.29], [1.838, 4.886, 11.536], [0.341, 9.958, 13.771], [4.21, 1.462, 11.996], [5.557, 5.019, 16.775], [9.715, 7.63, 17.973], [6.244, 5.74, 15.208], [10.489, 2.832, 12.897], [1.434, 7.176, 16.778], [5.472, 1.593, 15.182], [1.382, 0.728, 12.589], [10.128, 7.41, 16.039], [8.093, 6.698, 13.637], [2.743, 5.161, 13.153]]}, "run_times": ["melt and quench of 2 cells with the learned potential PET-MAD, 64 runs (158 atoms): 2,810 to 4,881 s each on 4 vCPUs (AMD EPYC, Intel Xeon).", "r²SCAN relaxation, 128 runs (158 atoms): 86 to 916 s each on 16 vCPUs (AMD EPYC, Intel Xeon).", "HSE06 single point, 4 runs (158 atoms): 367 to 1,049 s each on 16 vCPUs (AMD EPYC, Intel Xeon)."]}